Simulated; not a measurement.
{"formula": "KCuF3", "space_group": "I4/mcm", "property": "magnetic ground state among collinear orders", "method": {"name": "r²SCAN", "program": "dft", "known_error": "On insulators without a U in our tests, it told rightly whether a magnet has a net moment or is an antiferromagnet in 124 of 135, missed measured ordered moments by 0.4 μB on average, and gave an order to 9 of 22 that really have none. Its competing phases and elements may have used one too. Put on one zero, their energies agreed within 0.13 meV per atom in nine of ten, but about one magnetic run in fifty ended in another state."}, "notes": ["The moments are spins alone, and a site's is that within a sphere whose radius is about 0.4 of its atom's shortest bond.", "A label such as F2 counts that element's sites, in the structure's order."], "caution": "Some of these results are doubtful; see the notes after them.", "values": {"magnetic_order": "antiferromagnetic", "kind_of_order_is_decided_in_this_method": true, "net_moment_μB_per_formula_unit": 0.0, "site_moments_μB": {"Cu": [0.73, -0.73], "F2": [0.06, -0.06]}, "list_of_orders": [{"order": "the ground state's order (spins opposed in all of the Cu–Cu pairs at 3.95 Å and none at 4.09 Å)", "energy_meV_per_magnetic_atom": -48}, {"order": "spins opposed in all of the Cu–Cu pairs at 3.95 Å and half at 4.09 Å", "energy_meV_per_magnetic_atom": -32}, {"order": "spins opposed in half of the Cu–Cu pairs at 3.95 Å and half at 4.09 Å", "energy_meV_per_magnetic_atom": -17.8}, {"order": "spins opposed in all of the Cu–Cu pairs at 3.95 Å and all at 4.09 Å", "energy_meV_per_magnetic_atom": -17.5}, {"order": "parallel spins", "energy_meV_per_magnetic_atom": 0}]}, "structure": {"cell": {"a": 5.828, "c": 7.812}, "sites": [["K", "4a", 0, 0, 0.25], ["Cu", "4d", 0, 0.5, 0], ["F", "4b", 0, 0.5, 0.25], ["F", "8h", 0.2287, 0.7287, 0]], "relaxed_in": "r²SCAN", "starting_structure": "a measured one from the Crystallography Open Database"}, "measured": ["The measured magnetic order is antiferromagnetic, in an A-type pattern, at low temperature (quoted by Deisenhofer et al., arXiv:0809.0666, 2008).", "The measured ordered moment of its Cu atoms is 0.49 μB (quoted by Nakano et al., arXiv:2305.07189, 2023).", "A real order can be non-collinear, or repeat over a longer distance than any of the few arrangements that are calculated.", "An ordered moment that is measured by neutrons includes the orbital part, and in an antiferromagnet is lowered by zero-point fluctuations of the spins, while a calculated one is the spin within a sphere."], "ground_state": {"method": "r²SCAN", "program": "dft", "energy_above_hull_meV_per_atom": 0}, "notes_on_the_results": {"notes": ["By their coarse meshes of k-points, the list's energies can be several meV off.", "Spins are opposed in all of the Cu–Cu pairs at 3.91 Å and in none at 4.12 Å. The spins form alternating (001) layers, 3.9 Å apart. The pairs that F bridges at over 140° are Cu–F–Cu at 3.91 Å (180°), all opposed; and Cu–F–Cu at 4.12 Å (180°), all parallel.", "This is the lowest state found from eight collinear starts. The list's distances and energies, per Cu, are from rougher runs with fewer k-points, on the structure relaxed from parallel spins. With the two compared states relaxed and with the full k-points, this state lies 52 meV per Cu below parallel spins. The list leaves out further states, from −1.0 up.", "Without a U, the gap in r²SCAN of a compound with moments on an open d shell can be several times too narrow."]}}